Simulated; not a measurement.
{"formula": "Ag2MgGaF7", "space_group": "Imma", "property": "band gap under pressure", "method": {"name": "r²SCAN, from cells of slightly less and more volume with the shape and atoms relaxed, at 0 K", "program": "dft", "known_error": "In our tests of r²SCAN on nine mostly stiff crystals without moments, the gap's dE/d ln V was on average 1.0 eV from the measured one and its dE/dP 7 meV per GPa, though a soft crystal's error per GPa can be many times that."}, "notes": ["The remaining notes are on the crystal's structure and ground state.", "r²SCAN puts Cu's and Ag's filled d levels too high, so such a compound's gap is typically 1 to 2 eV too narrow, and can close."], "structure": {"cell": {"a": 7.255, "b": 10.188, "c": 7.671}, "sites": [["Ag", "4a", 0, 0, 0], ["Ag", "4c", 0.25, 0.25, 0.25], ["Mg", "4d", 0.25, 0.25, 0.75], ["Ga", "4b", 0, 0, 0.5], ["F", "4e", 0, 0.25, 0.8454], ["F", "8h", 0, 0.0919, 0.2831], ["F", "16j", 0.1882, 0.1141, 0.5744]], "relaxed_in": "r²SCAN", "starting_structure": "a calculated one from the Materials Cloud three-dimensional crystals database, as copied in the data set Massive Atomic Diversity"}, "values": {"gap_slope_with_pressure_meV_per_GPa": -20.5, "gap_slope_with_log_volume_eV": 1.71, "least_direct_gap_slope_with_log_volume_eV": 1.55, "hydrostatic_bulk_modulus_GPa": 83.2}, "ground_state": {"method": "r²SCAN", "program": "dft", "energy_above_hull_meV_per_atom": 0, "band_gap_eV": 2.21, "magnetic_order": "none"}, "notes_on_the_results": {"notes": ["With 2% less and more volume (steps of 0.02 in ln V), and the shape and atoms relaxed, the pressure changes by +1.75 and −1.58 GPa, which is a bulk modulus of 83.2 GPa. Each 1% of volume changes a by 0.25%, b by 0.29% and c by 0.46%.", "The r²SCAN gap changes by −32 meV when squeezed and by +36 meV when stretched, so dE/d ln V is 1.71 eV and dE/dP is −20.5 meV per GPa.", "The least direct gap changes by −29 meV when squeezed and by +33 meV when stretched, so its dE/d ln V is 1.55 eV and its dE/dP is −18.6 meV per GPa."]}, "run_times": {"this_property": ["r²SCAN relaxation in a fixed cell, 6 runs (22 atoms, 5×5×5 k-mesh): from 12 s (3 steps) to 23 s (4 steps) on 16 vCPUs (AMD EPYC), summing to 91 s.", "r²SCAN single point with band energies, 3 runs (22 atoms, 45 k-points, bands at 20 k-points): 14 to 16 s each on 4 vCPUs (AMD EPYC), summing to 45 s.", "Together these used 27 vCPU-minutes."]}}